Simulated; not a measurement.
{"formula": "BaRhZn2", "space_group": "Cmcm", "property": "orbital make-up of the electronic states", "method": {"name": "r²SCAN, with Löwdin's projections of the states", "program": "our DFT code", "known_error": "In our tests on 61 crystals, our DFT code and VASP agreed within 0.05 eV on a centre and 1 point on a share nine times in ten, but another choice of orbitals often changes a share by 10 to 60% of itself, and typically moves a centre by 0.1 eV, or by 0.3 for an early metal's d and 0.7 for a metal's p."}, "notes": ["Our DFT code projects the states on free atoms' orbitals, made orthogonal by Löwdin's method, and our own script averages over energy, so counts and shares are approximate.", "A shell's centre is the mean energy of the middle 80% of its filled states, over all its element's atoms, and its marks are the means around their 10% and 90% points. Its count includes its share of the bonds, so a formally empty shell has one too.", "In our tests against measurement (in arXiv:1505.05245 and arXiv:2007.11150), r²SCAN put the d states of Zn and Cd 1.6 to 3.2 eV too high.", "Energies are from the Fermi level, and states are counted down to −12 eV, or −17 for Ba 5p and Zn 3d. A shell may have gaps between its marks, so its centre is a mean and needn't be a level. Weight in a distant band can pull a mark far out, and the centre too.", "Densities of states are of both spins, and are converged to about 5%, except beside narrow peaks and in dips. Those at the Fermi level are averaged over about 0.1 eV, so beside a steep edge they take in its tail.", "The rest of the states lies in shells that aren't named, such as most elements' outer s, or in no orbital, as between the atoms. Most metals' empty p shells aren't projected on, so their neighbours' counts and shares take in part of that weight.", "The empty d shell of Ba is projected on for the shares, and not for the counts.", "The d shell of Ba is wide enough to take in part of the neighbours' states, so its weight at the Fermi level can be too high.", "These states are calculated without spin–orbit coupling, which would split Ba 5p."], "values": {"filled_shells": {"Ba 5p": {"electrons_per_atom": 6.0, "centre_eV": -13.91, "lower_mark_eV": -14.2, "upper_mark_eV": -13.7}, "Rh 4d": {"electrons_per_atom": 9.0, "centre_eV": -2.07, "lower_mark_eV": -3.8, "upper_mark_eV": -1.1}, "Zn 3d": {"electrons_per_atom": 10.0, "centre_eV": -7.27, "lower_mark_eV": -7.6, "upper_mark_eV": -6.9}}, "states_at_the_fermi_level_per_eV_per_atom": 0.63, "mean_states_per_eV_per_atom_in_ranges_from_the_fermi_level": {"−1.5 to 0 eV": 0.53, "−0.3 to 0 eV": 0.61, "0 to 0.3 eV": 0.6, "0 to 1.5 eV": 0.55}, "shares_at_the_fermi_level_percent": {"Ba 5d": 37, "Rh 4d": 22, "Zn 3d": 1, "the rest": 39}, "states_at_the_fermi_level_per_eV_per_atom_of_its_element": {"Ba 5d": 0.95, "Rh 4d": 0.57, "Zn 3d": 0.014}}, "structure": {"cell": {"a": 4.232, "b": 11.602, "c": 7.432}, "sites": [["Ba", "4c", 0, 0.0497, 0.25], ["Rh", "4c", 0, 0.7873, 0.25], ["Zn", "8f", 0, 0.3102, 0.0628]], "relaxed_in": "r²SCAN", "starting_structure": "a calculated one from the Alexandria database"}, "ground_state": {"method": "r²SCAN", "program": "our DFT code", "energy_above_hull_meV_per_atom": 12, "magnetic_order": "none"}, "notes_on_the_results": {"notes": ["Within 1.5 eV of the Fermi level the density of states, per eV and atom and averaged over about 0.1 eV, is highest (1.24) at the lower end of that range. Within 1.5 eV of the Fermi level it is lowest (0.35) at −0.50 eV."]}, "run_times": {"this_property": ["Our DFT code, r²SCAN single point with density of states, 2 runs (8 atoms, 405 k-points, 2,601-point k-mesh for the density of states): 32 to 47 s each on 16 vCPUs (AMD EPYC).", "Of these, the runs added for the analysis of the shells (methods run: r²SCAN) used 8.5 vCPU-minutes.", "Of these, the runs added for the analysis of the Fermi level (methods run: r²SCAN) used 13 vCPU-minutes.", "A calculation may also rest on runs that weren't added for it."]}}